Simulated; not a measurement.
{"formula": "MgMn2(PO4)2", "space_group": "C2", "property": "relaxed structure and formation energy", "method": {"name": "r²SCAN+U (U = 1.7 eV on Mn)", "program": "dft", "known_error": "On oxides and halides with a U in our tests, it missed measured formation enthalpies by 0.03 eV per atom and volumes by 1% on average. Its competing phases and elements may have used any of our builds. Put on one zero, their energies agreed within 0.13 meV per atom in nine of ten, but about one magnetic run in fifty ended in another state."}, "notes": ["A learned potential took the relaxation's first steps, and DFT finished it. No distortion of lower symmetry was looked for, except any that an order of spins or orbitals brings, so the crystal may be unstable against one.", "The hull is built from a list of measured and predicted phases of these elements, in the same method. Most of those were relaxed by a learned potential and then loosely by DFT, which in a few left the potential's cell as it was.", "The energies of the metals with a U, and of O₂, F₂ and Cl₂, each have a shift that is fitted to measured formation enthalpies.", "A label such as Mn1 counts that element's sites, in the structure's order.", "The formation energy is relative to hcp Mg, Mn's fitted energy, black P (measured enthalpies usually start from red P or else from white P, which lies higher) and O₂'s fitted energy.", "The relaxed crystal is itself among the listed phases, one from the Materials Project.", "In our tests on oxides of divalent Mn or Ni, the gap in r²SCAN with a U was mostly too narrow, by up to 1.8 eV.", "r²SCAN+U can choose the wrong magnetic order, or give one to a crystal that really has none."], "caution": "Some of these results are doubtful; see the notes after them.", "structure": {"cell": {"a": 5.705, "b": 9.326, "c": 6.318, "beta": 116.5}, "sites": [["Mg", "2a", 0, 0, 0], ["Mn", "2a", 0, 0.3739, 0], ["Mn", "2b", 0, 0.644, 0.5], ["P", "2a", 0, 0.703, 0], ["P", "2b", 0, 0.9568, 0.5], ["O", "4c", 0.0958, 0.5965, 0.8635], ["O", "4c", 0.0985, 0.049, 0.3537], ["O", "4c", 0.2105, 0.8528, 0.6684], ["O", "4c", 0.2269, 0.8047, 0.1435]], "relaxed_in": "r²SCAN+U (U = 1.7 eV on Mn)", "before_relaxation": {"source": "a calculated one from the Materials Project", "space_group": "C2", "cell": {"a": 5.767, "b": 9.48, "c": 6.393, "beta": 116.42}, "sites": [["Mg", "2a", 0, 0, 0], ["Mn", "2a", 0, 0.3776, 0], ["Mn", "2b", 0, 0.6452, 0.5], ["P", "2a", 0, 0.7049, 0], ["P", "2b", 0, 0.955, 0.5], ["O", "4c", 0.0896, 0.5988, 0.8599], ["O", "4c", 0.0955, 0.0468, 0.3518], ["O", "4c", 0.2118, 0.8521, 0.6654], ["O", "4c", 0.2278, 0.806, 0.138]]}}, "values": {"formation_energy_eV_per_atom": -2.524, "energy_above_hull_meV_per_atom": 78, "band_gap_eV": 3.19, "gap_is_direct": false, "least_direct_gap_eV": 4.03, "density_g_per_cm3": 3.58, "volume_Å3_per_atom": 11.57, "magnetic_order": "ferrimagnetic", "kind_of_order_is_decided_in_this_method": true, "net_moment_μB_per_formula_unit": 0.0, "dimensions_of_bonding": 3, "is_polar": true, "nearest_neighbours_Å": {"P–O": 1.53, "Mn–O": 2.02, "Mg–O": 2.1}, "neighbours": {"Mg": "6 O (2 at 2.10, 2 at 2.18 and 2 at 2.26 Å) [distorted MgO₆ trigonal prism]", "Mn1 and Mn2": "6 O at 2.02 to 2.40 Å", "P1 and P2": "4 O at 1.53 to 1.57 Å", "O1": "1 P at 1.57 Å, 2 Mn at 2.16 and 2.40 Å and 1 Mg at 2.26 Å", "O2 and O4": "1 P at 1.53 to 1.54 Å, 1 Mg at 2.10 to 2.18 Å and 1 Mn at 2.22 to 2.24 Å", "O3": "1 P at 1.54 Å and 2 Mn at 2.02 and 2.29 Å"}, "shortest_distances_of_other_pairs_Å": {"Mg–Mn": 3.09, "Mn–Mn": 3.83}, "lowest_mixture_of_other_formulas": [{"formula": "Mn3(PO4)2", "space_group": "P2_1/c", "share_of_atoms": 0.667, "formation_energy_eV_per_atom": -2.431, "structure_is_from": "the Materials Project"}, {"formula": "Mg3(PO4)2", "space_group": "P2_1/c", "share_of_atoms": 0.333, "formation_energy_eV_per_atom": -2.946, "structure_is_from": "the Materials Project"}], "energy_above_that_mixture_meV_per_atom": 78}, "notes_on_the_results": {"notes": ["Through its 6 O, Mg shares edges with 4 Mn and 1 P, and corners with 4 P. Through its 6 O, each Mn shares edges with 2 Mg and 1 P, and corners with 4 Mn (Mn–O–Mn 125 to 126°) and 4 P. Through its 4 O, P1 shares edges with 1 Mg and 1 Mn, and corners with 2 Mg and 4 Mn. Through its 4 O, P2 shares an edge with 1 Mn, and corners with 2 Mg and 4 Mn.", "Another structure of this formula, one from the Materials Project in space group P-1, lies 45 meV per atom below the crystal. That structure has a formation energy of −2.569 eV per atom and 12.1 Å³ per atom, and is listed with 13 atoms in its primitive cell. On its own mesh of k-points, that structure's gap is 4.0 eV in r²SCAN+U (a full calculation may find another magnetic order, and a gap that differs by about 1 eV).", "In rougher runs, whose k-points may differ, another magnetic order lies only 2.6 meV per Mn above the one that is given, and has a gap in r²SCAN+U that is about 0.3 eV wider.", "Occupations of the d shells' natural orbitals, out of 1 for each spin, with U = 1.7 eV on Mn: Mn1, majority 1.00 × 3, 0.99, 0.98 and minority 0.11, 0.05, 0.04, 0.03 × 2; Mn2, majority 1.00 × 3, 0.99 × 2 and minority 0.08, 0.06, 0.03 × 2, 0.02.", "The band gap runs from the top of the valence bands at the zone-boundary point k = (0, 1, 0.5) in the spin of the positive moments to the bottom of the conduction bands at Γ in the other. The least direct gap within one spin lies at Γ. Here k is in the reciprocal axes of the conventional cell."]}, "run_times": {"relaxation_and_ground_state": ["The learned potential PET-OMat, first guess at the structure, which DFT may not use (13 atoms): 8 s on 4 vCPUs (AMD EPYC).", "r²SCAN+U single point, 7 runs (spin-polarised): from 18 s (13 atoms, 63 k-points, light settings) to 30 s (13 atoms, 63 k-points) on 4 vCPUs (Intel Xeon), summing to 2.9 min.", "r²SCAN+U single point, 10 runs (spin-polarised): from 9 s (26 atoms, 32 k-points, light settings) to 53 s (26 atoms, 144 k-points) on 16 vCPUs (Intel Xeon), summing to 3.0 min.", "r²SCAN+U relaxation (13 atoms, 63 k-points, spin-polarised, 6 steps): 12 s on 16 vCPUs (Intel Xeon).", "r²SCAN+U single point with band energies, 3 runs (13 atoms, 288 k-points, spin-polarised): from 22 s (bands at 15 k-points) to 37 s (bands at 131 k-points) on 16 vCPUs (Intel Xeon), summing to 87 s.", "Together these used 87 vCPU-minutes."]}}